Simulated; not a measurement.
{"formula": "ThZnAsN", "space_group": "R-3m", "property": "orbital make-up of the electronic states", "method": {"name": "r²SCAN, with Löwdin's projections of the states", "program": "our DFT code", "known_error": "In our tests on 61 crystals, our DFT code and VASP agreed within 0.05 eV on a centre and 1 point on a share nine times in ten, but another choice of orbitals often changes a share by 10 to 60% of itself, and typically moves a centre by 0.1 eV, or by 0.3 for an early metal's d and 0.7 for a metal's p."}, "notes": ["Our DFT code projects the states on free atoms' orbitals, made orthogonal by Löwdin's method, and our own script averages over energy, so counts and shares are approximate.", "A shell's centre is the mean energy of the middle 80% of its filled states, over all its element's atoms, and its marks are the means around their 10% and 90% points. Its count includes its share of the bonds, so a formally empty shell has one too.", "What a shell has below the lowest energy that is counted, as in the 2s bands of N, O and F, is left out, so its count can be short.", "In our tests against measurement (in arXiv:1505.05245 and arXiv:2007.11150), r²SCAN put the d states of Zn and Cd 1.6 to 3.2 eV too high.", "Energies are from the valence-band top, and states are counted down to −12 eV, or −17 for Zn 3d and As 4s. A shell may have gaps between its marks, so its centre is a mean and needn't be a level. Weight in a distant band can pull a mark far out, and the centre too.", "The shares of the highest filled and the lowest empty state are means over any states that are degenerate with them. Those within 0.3 eV can differ, since a flatter band nearby can outweigh that state.", "In reality the 5f states of Th are much changed by spin–orbit coupling and by correlation, which are left out, so their figures are only a rough guide.", "The rest of the states lies in shells that aren't named, such as most elements' outer s, or in no orbital, as between the atoms. Most metals' empty p shells aren't projected on, so their neighbours' counts and shares take in part of that weight.", "The d shell of Th is wide enough to take in part of the neighbours' states, so its weight in the filled states can be too high.", "The f shell of Th is empty in the free atom, so its count is mixed in from other states, and its weight in the filled states depends much on the projection.", "r²SCAN puts the empty f levels of Th too low, so their share of the lowest empty states can be too high.", "These states are calculated without spin–orbit coupling, which would split Th 5f and Th 6d."], "structure": {"cell": {"a": 4.067, "c": 32.103}, "sites": [["Th", "6c", 0, 0, 0.1215], ["Zn", "6c", 0, 0, 0.3045], ["As", "6c", 0, 0, 0.3862], ["N", "6c", 0, 0, 0.1946]], "relaxed_in": "r²SCAN", "starting_structure": "a calculated one, made by putting other elements into a structure from the Materials Project or the Crystallography Open Database and relaxing it with the learned potential PET-OMat"}, "values": {"filled_shells": {"Th 6d": {"electrons_per_atom": 1.8, "centre_eV": -3.25, "lower_mark_eV": -6.6, "upper_mark_eV": -1.8}, "Th 5f": {"electrons_per_atom": 0.6, "centre_eV": -2.1, "lower_mark_eV": -3.7, "upper_mark_eV": -0.9}, "Zn 3d": {"electrons_per_atom": 10.0, "centre_eV": -7.3, "lower_mark_eV": -7.5, "upper_mark_eV": -7.0}, "As 4s": {"electrons_per_atom": 1.7, "centre_eV": -10.94, "lower_mark_eV": -11.9, "upper_mark_eV": -6.4}, "As 4p": {"electrons_per_atom": 4.4, "centre_eV": -2.72, "lower_mark_eV": -5.7, "upper_mark_eV": -0.9}, "N 2p": {"electrons_per_atom": 3.9, "centre_eV": -2.67, "lower_mark_eV": -3.7, "upper_mark_eV": -1.4}}, "shares_within_0.3_eV_of_the_valence_band_top_percent": {"As 4p": 75, "Th 5f": 10, "Th 6d": 4, "N 2p": 4, "Zn 3d": 4, "the rest": 3}, "shares_within_0.3_eV_of_the_conduction_band_bottom_percent": {"Th 5f": 41, "Th 6d": 19, "N 2p": 3, "As 4p": 3, "As 4s": 2, "the rest": 32}, "shares_of_the_highest_filled_state_percent": {"As 4p": 78, "Th 5f": 11, "Zn 3d": 4, "N 2p": 4, "Th 6d": 1, "the rest": 2}, "shares_of_the_lowest_empty_state_percent": {"Th 5f": 40, "Th 6d": 17, "As 4s": 3, "N 2p": 3, "As 4p": 1, "the rest": 37}}, "ground_state": {"method": "r²SCAN", "program": "our DFT code", "energy_above_hull_meV_per_atom": 0, "magnetic_order": "none"}, "notes_on_the_results": {"notes": ["The remaining notes are on the crystal's structure and ground state.", "At its size, the gap in r²SCAN is typically 20 to 40% too narrow, by our tests, and can be under half the real one."]}, "run_times": {"this_property": ["Our DFT code, r²SCAN single point with density of states (8 atoms, 8×8×8 k-mesh, 16×16×16 k-mesh for the density of states): 29 s on 16 vCPUs (Intel Xeon)."]}}